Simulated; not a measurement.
{"formula": "RbKNaAs", "space_group": "P-3m1", "property": "electric field gradients and quadrupole couplings", "method": {"name": "r²SCAN+rVV10", "program": "dft", "known_error": "In our tests on 74 crystals, 83 quadrupole couplings of various elements lay typically 10% from the measured ones, and within 25% four times in five, though small ones can be far off."}, "notes": ["The gradients are for atoms at rest. Vzz is the tensor's principal value of largest size. A coupling is the size of eQVzz/h, for the isotope's tabulated quadrupole moment Q (Stone, IAEA, INDC(NDS)-0833, 2021)."], "caution": "The crystal's structure or ground state is in some doubt; see the notes after the results.", "structure": {"cell": {"a": 5.343, "c": 10.786}, "sites": [["Rb", "2d", "1/3", "2/3", 0.0894], ["K", "2d", "1/3", "2/3", 0.4174], ["Na", "2c", 0, 0, 0.2652], ["As", "2d", "1/3", "2/3", 0.7399]], "relaxed_in": "r²SCAN+rVV10", "starting_structure": "a calculated one from the Open Quantum Materials Database"}, "values": {"sites": {"Rb": {"Vzz_1e21_V_per_m2": -1.39, "asymmetry": 0.0, "isotope": "87Rb", "quadrupole_coupling_size_MHz": 4.48, "highest_NQR_line_MHz": 2.24}, "K": {"Vzz_1e21_V_per_m2": -0.83, "asymmetry": 0.0, "isotope": "39K", "quadrupole_coupling_size_MHz": 1.21, "highest_NQR_line_MHz": 0.603}, "Na": {"Vzz_1e21_V_per_m2": 1.96, "asymmetry": 0.0, "isotope": "23Na", "quadrupole_coupling_size_MHz": 4.94, "highest_NQR_line_MHz": 2.47}, "As": {"Vzz_1e21_V_per_m2": 0.041, "asymmetry": 0.0, "Vzz_axis": "along c", "isotope": "75As", "quadrupole_coupling_size_MHz": 0.307, "highest_NQR_line_MHz": 0.153}}}, "ground_state": {"method": "r²SCAN+rVV10", "program": "dft", "energy_above_hull_meV_per_atom": 0, "magnetic_order": "none"}, "notes_on_the_results": {"notes": ["By Löwdin's projections, As's p orbital along the axis of Vzz holds 1.61 electrons, and the two across it 1.59 each on average. These counts move charge from anions to cations, so they compare only between sites with like neighbours, and to about 0.03 electron. In our tests an imbalance of under 0.2 electron followed the gradient poorly.", "The remaining notes are on the crystal's structure and ground state.", "At its size, the gap in r²SCAN+rVV10 is typically 20 to 40% too narrow, by our tests, and can be under half the real one."]}, "run_times": {"this_property": ["r²SCAN+rVV10 single point with electric field gradients (8 atoms, 196 k-points): 12 s on 4 vCPUs (Intel Xeon).", "r²SCAN+rVV10 single point (8 atoms, 196 k-points): 20 s on 4 vCPUs (Intel Xeon).", "Together these used 2.1 vCPU-minutes."]}}